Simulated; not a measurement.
{"material": "AlN with Sr on 25% of the cation sites and Zr on 25% of the cation sites, stress-free", "series": ["AlN with 12 X on cation sites and 12 Zr on cation sites, in a cell of 48 formula units, stress-free: the element X changes", "AlN with 12 Sr on cation sites and 12 X on cation sites, in a cell of 48 formula units, stress-free: the element X changes", "AlN with n Sr on cation sites and n Zr on cation sites, in a cell of 48 formula units, stress-free: the number n changes"], "method": "Plane-wave PAW DFT in our DFT code, with static nuclei, in a neutral periodic cell of 48 formula units, Al24Sr12Zr12N48. Structures were searched with the learned potential PET-MAD, which also proposed the steps, and relaxed on r²SCAN+rVV10's forces at the k-point (¼, ¼, ¼). Values in r²SCAN, PBEsol and LDA are each relaxed again in that functional, on its own lattice, and HSE06's are single points on the r²SCAN+rVV10 structures. Energies, gaps and charges are taken on four k-points that include Γ, after a search for lower electronic states, which also tries spin in the main method, and in the others if the gap is narrow. A gap is between the last filled and the first empty level there, a defect's included. The smooth cutoff is centred at 570 eV, or 510 eV in HSE06. The cell's size and c/a are free, and it keeps its hexagonal shape. The cations are in one fixed quasi-random arrangement. Coordinations are Hoppe's effective ones, with their weighted bond lengths. The dopants' and vacancies' sites aren't searched again in the reversed state, so it can differ in energy. Uniform reversal is a climbing elastic band on which the columns of atoms along c are held in step. The atoms are otherwise free. A barrier is its top over the starting state. That top wasn't tested for a second unstable direction, so a lower way may lie beside it. The polarisation is half the charge that a reversal moves along c, by Berry phases. Those phases, and the images' and the reversed state's energies, are at (¼, ¼, ¼). The steepest slope is the field along c at which the band's own path would run downhill throughout. Nothing is relaxed in a field, so it only estimates the intrinsic coercive field. Real films switch by nuclei and moving walls, at lower fields. The free path holds no atoms, and its barrier depends on the cell's size. It was searched with PET-MAD, on which its way between the saddles rests. The other methods have only the saddle that is highest in the main one.", "known_errors": ["The checks against measurements give mean differences, for r²SCAN+rVV10 unless another method is named. Our marks were set beforehand. A value's is in brackets, and changes between compositions or stresses have to be within 50% of their size, with 80% going the right way.", "The polarisation, against the remanent one of AlScN, AlBN, AlYN, AlGdN, GaScN and ZnMgO films: 7% off on 15 values (mark 10%); the changes are 37% off; 6 of 6 go the right way. This met our marks.", "The steepest slope of a uniform reversal's energy against its polarisation, in stress-free cells, against alloy films' coercive fields: 4.0 times as large on 9 values (mark 50%). This missed our marks. In clamped AlScN it's 6 times. Films switch by nuclei and moving walls.", "That slope's relative changes, against those of coercive fields: the changes are 39% off; 12 of 14 go the right way. This met our marks.", "Barriers have no measured values. Other dopants weren't checked, nor the effects of vacancies.", "VASP's r²SCAN+rVV10 differs by 1% on 6 barriers (of 228 meV per formula unit on average).", "In undoped crystals, on 24 barriers (of 409 meV per formula unit on average), the differences from the RPA are 3% for r²SCAN+rVV10, 4% for r²SCAN, 8% for PBEsol, 4% for LDA and 2% for HSE06.", "The free path is searched twice, the second time harder, and the lower sound one is kept. ", "Our DFT code warns that the Berry phases' mesh is coarse, but 2×2×4 k-points changed 7 polarisations by 0.2% at most.", "Another quasi-random arrangement of the dopants changed 12 uniform barriers by 4% on average, and 19 meV per formula unit at most."], "doubts": ["Some of these results are doubtful; see the notes after them."], "starting_state": {"r²SCAN+rVV10": {"a_A": 3.469, "c_A": 5.248, "c_over_a": 1.513, "mean_u": 0.3982, "least_and_most_buckling_of_a_column_A": [0.03, 0.87], "volume_per_cation_site_A3": 27.34, "by_element": {"Al": {"coordination": 3.8, "bond_A": 1.915, "bader_charge_e": 2.47}, "Sr": {"coordination": 4.3, "bond_A": 2.504, "bader_charge_e": 1.43}, "Zr": {"coordination": 3.8, "bond_A": 2.079, "bader_charge_e": 2.23}, "N": {"coordination": 2.9, "bond_A": 1.966, "bader_charge_e": -2.15}}}, "gap_eV": {"r²SCAN+rVV10": 1.62, "HSE06": 2.31}}, "uniform_reversal": {"by the layered hexagonal structure": {"motion": "Each buckled layer flattens, and buckles the other way.", "barrier_meV_per_formula_unit": {"r²SCAN+rVV10": 191.0, "PBEsol": 154.2, "LDA": 150.1, "HSE06": 183.0}, "polarisation_uC_per_cm2": {"r²SCAN+rVV10": 95.1, "PBEsol": 94.4, "LDA": 94.8}, "steepest_slope_as_a_field_there_and_back_MV_per_cm": {"r²SCAN+rVV10": [31.6, 21.0], "PBEsol": [25.5, 16.4], "LDA": [23.3, 15.8]}, "reversed_state's_energy_meV_per_formula_unit": {"r²SCAN+rVV10": 0.1, "PBEsol": -2.0, "LDA": -2.2}, "r²SCAN+rVV10": {"anions'_mean_travel_against_the_cations_A": 1.061, "effective_charge_of_an_anion_over_that_travel_e": -3.06, "images": {"charge_switched_uC_per_cm2": [0.0, 0.2, 2.4, 5.8, 12.0, 21.9, 39.1, 63.6, 95.4, 119.4, 140.3, 155.9, 166.9, 175.5, 182.2, 186.9, 190.2], "energy_meV_per_formula_unit": [0.0, 3.1, 12.9, 29.0, 62.7, 109.9, 151.6, 177.8, 190.7, 179.6, 148.1, 109.2, 71.8, 42.3, 18.0, 4.3, 0.1], "largest_force_left_eV_per_A": 0.07}}, "top": {"r²SCAN+rVV10": {"a_A": 3.71, "c_A": 4.534, "c_over_a": 1.222, "mean_u": 0.4985, "least_and_most_buckling_of_a_column_A": [-0.06, 0.16], "volume_per_cation_site_A3": 27.01, "by_element": {"Al": {"coordination": 3.9, "bond_A": 1.953, "bader_charge_e": 2.47}, "Sr": {"coordination": 4.5, "bond_A": 2.468, "bader_charge_e": 1.41}, "Zr": {"coordination": 4.5, "bond_A": 2.133, "bader_charge_e": 2.29}, "N": {"coordination": 3.3, "bond_A": 2.021, "bader_charge_e": -2.16}}}, "gap_eV": {"r²SCAN+rVV10": 1.32, "HSE06": 1.88}}}}, "lowest_free_path_found": {"search": "PET-MAD relaxed 10 paths, towards 1 reversed state. The one that was kept, by its r²SCAN+rVV10 top, began as the route by the layered hexagonal structure, taken by single columns. It has 11 high summits in PET-MAD, of which r²SCAN+rVV10 refined 1.", "barrier_meV_per_formula_unit": {"r²SCAN+rVV10": 15.1, "r²SCAN": 12.9, "PBEsol": 14.4, "LDA": 15.1, "HSE06": 11.6}, "PET-MAD": {"deepest_well_on_the_way_under_both_polar_states_meV_per_formula_unit": 20}, "r²SCAN+rVV10": {"barrier_eV_per_cell": 0.72, "barrier_over_the_lowest_uniform_one": 0.08, "columns_at_the_top": {"under a fifth of the way": 2, "on their way": 2, "over four fifths of the way": 20}}, "top": {"r²SCAN+rVV10": {"a_A": 3.475, "c_A": 5.278, "c_over_a": 1.519, "mean_u": 0.5854, "least_and_most_buckling_of_a_column_A": [-0.82, 0.39], "volume_per_cation_site_A3": 27.59, "by_element": {"Al": {"coordination": 3.8, "bond_A": 1.915, "bader_charge_e": 2.47}, "Sr": {"coordination": 4.4, "bond_A": 2.499, "bader_charge_e": 1.43}, "Zr": {"coordination": 3.8, "bond_A": 2.079, "bader_charge_e": 2.25}, "N": {"coordination": 2.9, "bond_A": 1.965, "bader_charge_e": -2.16}}}, "gap_eV": {"r²SCAN+rVV10": 1.91, "HSE06": 2.63}}}, "changes": {"from": "AlN, stress-free", "the barrier to uniform reversal by the layered hexagonal structure, in meV per formula unit": {"r²SCAN+rVV10": -35.2, "PBEsol": -40.3, "LDA": -44.0, "HSE06": -40.6, "methods_agree_on_the_sign": "yes among these, but there is no value in r²SCAN"}, "the barrier on the lowest free path found, in meV per formula unit": {"r²SCAN+rVV10": -79.9, "r²SCAN": -78.5, "PBEsol": -78.1, "LDA": -80.9, "HSE06": -80.4, "methods_agree_on_the_sign": "yes"}, "the polarisation that reverses by the layered hexagonal structure, in μC/cm²": {"r²SCAN+rVV10": -39.9, "PBEsol": -39.4, "LDA": -41.2, "methods_agree_on_the_sign": "yes among these, but there is no value in r²SCAN"}}, "r²SCAN+rVV10_structure_at_the_top_by_the_layered_hexagonal_structure": {"cell_A": [[11.129, 0.0, 0.0], [0.0, 12.85, 0.0], [0.0, 0.0, 9.068]], "fractional_positions": {"Al": "0.9900 0.0015 0.9808; 0.1449 0.2381 0.9319; 0.9836 0.9744 0.4600; 0.1095 0.2500 0.5119; 0.9731 0.1637 0.7128; 0.1259 0.4025 0.7100; 0.9938 0.6499 0.2453; 0.9829 0.4905 0.4711; 0.9915 0.6501 0.7003; 0.3669 0.1994 0.2403; 0.5114 0.4307 0.2325; 0.5250 0.2915 0.4916; 0.5443 0.9478 0.2295; 0.5272 0.9024 0.7257; 0.8286 0.2575 0.9491; 0.6890 0.9517 0.4692; 0.8256 0.2638 0.5009; 0.6698 0.2143 0.7138; 0.8318 0.4240 0.7152; 0.6769 0.4978 0.9586; 0.8428 0.9060 0.2246; 0.6781 0.5030 0.4958; 0.8395 0.7329 0.4745; 0.6895 0.6644 0.7237", "Sr": "0.9858 0.1630 0.2268; 0.1533 0.3661 0.2181; 0.1822 0.9580 0.2282; 0.1738 0.9362 0.7245; 0.3534 0.0228 0.9885; 0.3649 0.0112 0.4659; 0.3441 0.1858 0.7053; 0.4969 0.4635 0.7351; 0.3081 0.4665 0.9824; 0.3195 0.6532 0.7144; 0.6725 0.0152 0.9654; 0.8489 0.7438 0.9743", "Zr": "0.9846 0.4895 0.9684; 0.1526 0.7515 0.9809; 0.1455 0.7517 0.4694; 0.5127 0.2754 0.9733; 0.5058 0.7390 0.9888; 0.3257 0.6482 0.2351; 0.3179 0.4212 0.4783; 0.5133 0.7411 0.4679; 0.6504 0.1686 0.2586; 0.8176 0.4104 0.2337; 0.6830 0.6500 0.2282; 0.8438 0.9078 0.7159", "N": "0.9763 0.9843 0.2483; 0.2016 0.1752 0.2330; 0.9636 0.1850 0.4977; 0.1135 0.3946 0.4831; 0.9725 0.0165 0.6838; 0.1279 0.2427 0.7128; 0.9847 0.1585 0.9434; 0.1133 0.3812 0.9468; 0.9748 0.5017 0.2274; 0.1475 0.7179 0.2324; 0.9856 0.6432 0.4705; 0.1367 0.9062 0.4683; 0.9838 0.4960 0.7152; 0.1289 0.7368 0.7213; 0.0225 0.6422 0.9762; 0.1300 0.9145 0.9781; 0.4603 0.0735 0.2317; 0.5142 0.2821 0.2338; 0.3550 0.2631 0.4636; 0.5241 0.4383 0.4675; 0.3978 0.9872 0.7304; 0.5275 0.2815 0.7296; 0.3250 0.2333 0.9780; 0.5291 0.4329 0.0011; 0.3415 0.4867 0.2420; 0.5086 0.7018 0.2301; 0.3299 0.7043 0.4633; 0.5370 0.8917 0.4204; 0.2787 0.4660 0.6841; 0.5395 0.7505 0.7229; 0.3274 0.6815 0.0003; 0.5182 0.8898 0.0351; 0.7036 0.9955 0.2563; 0.8011 0.2564 0.2215; 0.6663 0.2050 0.4989; 0.8260 0.4180 0.4813; 0.6733 0.9694 0.6782; 0.8281 0.2710 0.7270; 0.6775 0.1975 0.9610; 0.8178 0.4123 0.9696; 0.6652 0.4945 0.2370; 0.8480 0.7418 0.2459; 0.6843 0.6543 0.4726; 0.8416 0.8844 0.4740; 0.7012 0.5164 0.7211; 0.8422 0.7290 0.7002; 0.6653 0.6438 0.9756; 0.8535 0.9244 0.9677"}}, "notes_on_the_results": {"doubts": ["In r²SCAN, the reversed state of the route by the layered hexagonal structure had 1 of its 24 columns turn back. It ended with a mean buckling of 0.53 Å the reversed way, 2 columns flat, and its atoms 0.33 Å rms sideways from their sites.", "In PET-MAD the free path passes through a structure 20 meV per formula unit below both polar states. The barrier that is given counts from the start, and the climb out of that structure is larger."]}, "run_times": ["one route's r²SCAN+rVV10 relaxations and elastic bands in our DFT code, with starts and steps from PET-MAD (96 atoms): 1,513 s on 8 vCPUs (AMD EPYC 9755).", "a search for paths with PET-MAD, and its r²SCAN+rVV10 saddles in our DFT code, 2 runs (96 atoms): 2,322 to 4,244 s each on 16 vCPUs (Intel Xeon 6975P-C).", "r²SCAN+rVV10 single points in our DFT code, with a search for lower electronic states and Bader charges (96 atoms): 1,350 s on 8 vCPUs (AMD EPYC 9755).", "the phases, bands and saddle relaxed again in r²SCAN, in our DFT code, with steps from PET-MAD (96 atoms): 222 s on 8 vCPUs (AMD EPYC 9755).", "r²SCAN single points in our DFT code, with a search for lower electronic states (96 atoms): 141 s on 8 vCPUs (AMD EPYC 9755).", "the phases, bands and saddle relaxed again in PBEsol, in our DFT code, with steps from PET-MAD (96 atoms): 858 s on 8 vCPUs (AMD EPYC 9755).", "PBEsol single points in our DFT code, with a search for lower electronic states (96 atoms): 60 s on 8 vCPUs (AMD EPYC 9755).", "the phases, bands and saddle relaxed again in LDA, in our DFT code, with steps from PET-MAD (96 atoms): 721 s on 8 vCPUs (AMD EPYC 9755).", "LDA single points in our DFT code, with a search for lower electronic states (96 atoms): 45 s on 8 vCPUs (AMD EPYC 9755).", "HSE06 single points in our DFT code, with a search for lower electronic states (96 atoms): 42 s on one H100.", "r²SCAN+rVV10 single points in our DFT code, with a search for lower electronic states and Berry phases (96 atoms): 1,024 s on 8 vCPUs (Intel Xeon 6975P-C).", "PBEsol single points in our DFT code, with a search for lower electronic states and Berry phases (96 atoms): 233 s on 8 vCPUs (AMD EPYC 9755).", "LDA single points in our DFT code, with a search for lower electronic states and Berry phases (96 atoms): 225 s on 8 vCPUs (AMD EPYC 9755)."]}